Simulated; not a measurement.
{"material": "amorphous Si₃₈Se₆₂", "family": "infrared chalcogenide glasses", "design": {"base": "Se", "second": "Si", "second_percent": 38, "third": null, "third_percent": 0, "fourth": null, "fourth_percent": 0}, "nominal_atomic_percent": {"Se": 62.0, "Si": 38.0}, "method": "One cell of this glass, which learned potentials quenched from the melt and DFT then relaxed. One cell's values scatter about the glass's. The melts were cooled under a load, which was chosen to bring six trial glasses near their measured densities. So fast a quench leaves more disorder than a real glass has, and the composition may really crystallise or unmix. VASP then calculated the cells in r²SCAN+rVV10 at one k-point, without spin. A cell counts as relaxed if no force is over 0.15 eV/Å. A learned potential proposes how the ions follow a strain or a field, and directions in which it slides are pinned. That can leave one cell's modulus a fifth too high. The moduli are Voigt's averages, an upper bound. Neighbours are counted within 0.4 Å of the sum of their covalent radii but not across four-membered rings, and their means are over the atoms. The mean bond length averages each kind of bond's median. The formation energy is from the elements' crystals and molecules, whose runs had their own cutoff and k-meshes, with no correction. The electrons' responses are plain r²SCAN's. The spectrum is of independent electrons on a finer mesh, with the empty bands raised by HSE06's shift. Tauc's line is fitted where α is 100,000 to 400,000 per cm. The index is at 1550 nm, from that spectrum alone. The index leaves out the defects' absorption, below the Tauc gap or under 0.25 eV in r²SCAN. A nearly gapless cell's index can be a fifth from the others'.", "check_against_measurements": {"summary": "Against measurements on chalcogenide films and glasses, this method's mean error, and its root-mean-square error in a change, were: density 3% low and 4% (32 cases, and 1 with no value); Young's modulus 14% low and 20% (32 cases); index 7% high and 11% (18 cases); dielectric constant κ 4% high and 24% (8 cases, and 2 with no value); Tauc gap 22% low and 29% (27 cases). Over amorphous materials of all sorts, they were 1% high and 2% for 50 bond lengths, and 1% high and 13% for 53 coordination numbers. Between like materials the Tauc gap did no better than predicting no change. There were too few cases to judge dielectric constant κ. No formation energy or thermal conductivity was compared.", "properties": {"density": {"bar": "met", "least_change_taken_as_resolved": "10%"}, "Young's modulus": {"bar": "missed, with an error in a change of 20%, against a bar of 13% and 44% for predicting no change", "least_change_taken_as_resolved": "22%"}, "refractive index": {"bar": "missed, with an error in a change of 11%, against a bar of 3.5% and 22% for predicting no change", "least_change_taken_as_resolved": "13%"}, "mean bond length": {"bar": "missed, with an error in a change of 2.7% among films, against a bar of 2% and 22% for predicting no change", "least_change_taken_as_resolved": "4%"}, "mean coordination number": {"bar": "missed, with an error in a change of 13% (15% among films), against a bar of 10% and 69% for predicting no change", "least_change_taken_as_resolved": "17%"}}, "failed": {"Tauc gap, between like materials": "an error in a change of 29%, against a bar of 9% and 24% for predicting no change"}}, "atoms_in_the_cell": {"Se": 62, "Si": 38}, "density_g_per_cm3": 3.223, "youngs_modulus_gpa": 14.398, "mean_coordination": 2.76, "mean_bond_length_angstrom": 2.298, "formation_energy_ev_per_atom": -0.367, "static_dielectric_constant": 6.026, "refractive_index": 2.168, "tauc_gap_ev": 2.627, "bulk_modulus_gpa": 11.826, "shear_modulus_gpa": 5.55, "electronic_dielectric_constant": 4.677, "hse06_gap_between_levels_at_gamma_ev": 1.634, "failures": [], "structure_from_the_learned_potential": {"cubic_cell_side_angstrom": 14.511, "positions_angstrom": {"Se": [[2.628, 5.636, 10.036], [3.41, 9.842, 3.513], [10.786, 3.851, 13.464], [5.105, 8.008, 8.729], [5.287, 6.878, 12.408], [2.639, 9.201, 11.285], [2.843, 13.841, 12.441], [2.182, 2.494, 4.403], [13.613, 5.372, 11.146], [9.564, 13.823, 12.197], [6.243, 13.868, 6.664], [1.024, 1.432, 10.129], [6.902, 11.632, 9.898], [2.367, 14.235, 6.575], [9.163, 12.04, 6.798], [9.318, 0.51, 3.743], [1.161, 5.619, 2.706], [0.01, 9.517, 4.733], [11.83, 1.725, 10.501], [9.576, 10.114, 2.127], [13.358, 9.259, 10.424], [6.88, 11.762, 4.096], [0.926, 12.784, 4.176], [7.811, 9.617, 12.825], [13.016, 11.278, 1.537], [4.182, 13.567, 2.84], [7.962, 2.594, 0.611], [2.861, 7.722, 0.165], [11.649, 9.742, 6.782], [11.452, 10.876, 13.266], [13.993, 6.99, 7.624], [8.119, 8.764, 5.536], [7.124, 3.853, 7.297], [0.66, 12.222, 9.557], [1.07, 0.416, 1.214], [13.876, 13.49, 12.668], [8.157, 6.331, 0.207], [1.838, 11.521, 0.598], [4.09, 13.399, 9.486], [1.534, 4.284, 13.563], [11.584, 12.46, 9.675], [11.779, 12.3, 4.607], [7.825, 5.582, 3.929], [7.468, 4.029, 11.714], [4.109, 2.435, 7.862], [8.014, 13.292, 0.76], [2.872, 10.638, 7.063], [11.389, 0.645, 0.644], [13.184, 1.452, 4.109], [4.253, 4.441, 1.563], [10.914, 3.841, 2.58], [8.775, 0.507, 8.794], [13.88, 3.271, 7.636], [13.04, 14.395, 7.419], [14.108, 8.554, 13.951], [5.877, 2.3, 4.352], [5.821, 10.478, 1.012], [11.18, 6.406, 5.092], [10.587, 2.665, 6.155], [10.012, 4.932, 9.064], [4.181, 5.197, 5.379], [10.96, 7.169, 12.521]], "Si": [[3.979, 7.405, 10.639], [10.801, 7.08, 9.065], [9.391, 9.787, 7.178], [7.693, 11.39, 1.982], [10.371, 11.821, 11.49], [4.356, 0.145, 7.631], [9.054, 8.705, 9.248], [8.543, 4.293, 13.698], [1.235, 5.811, 11.842], [9.931, 13.901, 1.846], [2.936, 4.426, 3.395], [10.253, 2.633, 0.775], [7.751, 13.029, 8.279], [1.93, 10.748, 4.985], [8.981, 6.658, 5.658], [13.547, 1.46, 8.996], [1.498, 7.916, 12.814], [1.215, 13.443, 13.967], [12.706, 1.852, 6.298], [11.83, 7.491, 7.011], [10.993, 11.89, 2.475], [8.335, 5.732, 7.736], [6.505, 4.315, 5.195], [2.094, 13.144, 2.129], [13.605, 11.351, 3.708], [4.048, 2.846, 5.639], [7.238, 6.288, 11.347], [2.391, 12.614, 8.169], [12.389, 8.975, 12.459], [7.233, 7.204, 9.188], [2.396, 5.577, 0.728], [0.986, 13.898, 11.11], [4.985, 11.414, 2.922], [10.488, 14.399, 10.188], [8.677, 7.496, 12.783], [10.973, 2.076, 4.004], [13.035, 7.096, 9.719], [8.674, 10.394, 10.821]]}}, "structure_relaxed_by_dft": {"cubic_cell_side_angstrom": 14.538, "positions_angstrom": {"Se": [[2.593, 5.841, 9.83], [3.432, 9.818, 3.476], [10.936, 3.96, 13.56], [5.225, 8.165, 8.827], [5.248, 6.775, 12.417], [2.677, 9.231, 11.435], [2.878, 13.832, 12.405], [1.85, 3.022, 4.846], [13.646, 5.399, 11.004], [9.567, 13.733, 12.2], [6.322, 14.08, 6.693], [1.017, 1.418, 10.181], [6.919, 11.665, 9.884], [2.438, 14.405, 6.558], [9.185, 12.019, 6.805], [9.405, 0.495, 3.723], [0.277, 4.98, 1.992], [0.051, 9.578, 4.766], [11.859, 1.643, 10.623], [9.651, 10.17, 2.235], [13.442, 9.304, 10.421], [6.893, 11.747, 4.161], [1.003, 12.819, 4.177], [7.772, 9.654, 12.757], [13.093, 11.252, 1.539], [4.236, 13.555, 2.86], [8.069, 2.667, 0.61], [2.685, 7.455, 0.181], [11.611, 9.744, 6.662], [11.46, 10.822, 13.27], [14.022, 7.065, 7.523], [8.076, 8.632, 5.546], [7.453, 3.548, 7.413], [0.766, 12.233, 9.488], [1.162, 0.415, 1.154], [13.955, 13.382, 12.661], [8.255, 6.423, 0.196], [1.9, 11.527, 0.588], [4.156, 13.498, 9.458], [1.756, 4.107, 13.164], [11.676, 12.422, 9.703], [11.888, 12.43, 4.574], [7.839, 5.343, 4.088], [7.619, 4.062, 11.742], [4.111, 2.571, 8.059], [8.07, 13.303, 0.804], [2.999, 10.752, 6.994], [11.445, 0.643, 0.576], [13.297, 1.458, 4.166], [3.752, 4.579, 1.917], [11.023, 3.812, 2.617], [8.898, 0.45, 8.784], [13.847, 3.297, 7.75], [13.104, 14.422, 7.494], [14.073, 8.436, 13.923], [5.542, 2.404, 4.539], [5.906, 10.476, 1.053], [11.169, 6.342, 5.086], [10.65, 2.628, 6.18], [10.124, 4.996, 9.179], [4.534, 5.46, 5.955], [10.9, 7.192, 12.292]], "Si": [[3.994, 7.473, 10.651], [10.862, 7.144, 9.034], [9.357, 9.745, 7.107], [7.744, 11.417, 2.055], [10.408, 11.749, 11.474], [4.4, 0.361, 7.671], [9.078, 8.688, 9.196], [8.673, 4.366, 13.738], [1.272, 5.784, 11.704], [10.017, 13.939, 1.82], [2.096, 5.22, 3.612], [10.355, 2.666, 0.782], [7.758, 13.063, 8.249], [1.994, 10.781, 4.957], [8.963, 6.508, 5.712], [13.561, 1.465, 9.078], [1.485, 7.829, 12.841], [1.275, 13.432, 13.957], [12.779, 1.847, 6.35], [11.832, 7.495, 6.937], [11.092, 11.94, 2.464], [8.375, 5.561, 7.811], [6.425, 4.258, 5.502], [2.154, 13.173, 2.102], [13.698, 11.407, 3.71], [3.817, 3.275, 5.831], [7.233, 6.295, 11.382], [2.489, 12.744, 8.1], [12.42, 8.941, 12.426], [7.27, 7.146, 9.194], [2.043, 5.259, 0.64], [1.014, 13.882, 11.084], [5.012, 11.395, 2.952], [10.548, 14.344, 10.223], [8.662, 7.541, 12.764], [11.079, 2.044, 4.041], [13.117, 7.168, 9.635], [8.677, 10.383, 10.751]]}}, "run_times": ["melt and quench on a learned NEP in LAMMPS, and an anneal on PET-MAD-S 1.6, 6 runs (100 atoms): 1,225 to 1,322 s each on 4 vCPUs (AMD EPYC).", "r²SCAN+rVV10 relaxation in VASP, 6 runs (100 atoms): 233 to 1,842 s each on 16 vCPUs (AMD EPYC, Intel Xeon).", "r²SCAN response to a field in VASP, 4 runs (100 atoms): 773 to 1,692 s each on 16 vCPUs (AMD EPYC, Intel Xeon).", "r²SCAN+rVV10 force constants in VASP, 4 runs (100 atoms): 487 to 758 s each on 16 vCPUs (AMD EPYC).", "r²SCAN+rVV10 elastic constants in VASP, 6 runs (100 atoms): 704 to 1,071 s each on 16 vCPUs (AMD EPYC, Intel Xeon).", "HSE06 levels in VASP, 4 runs (100 atoms): 119 to 158 s each on 16 vCPUs (AMD EPYC, Intel Xeon).", "r²SCAN optical spectrum in VASP, 4 runs (100 atoms): 361 to 708 s each on 16 vCPUs (AMD EPYC)."]}